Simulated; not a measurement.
{"formula": "EuPtGe", "space_group": "P2_13", "property": "Mössbauer parameters", "of": {"nucleus": "151Eu"}, "method": {"name": "r²SCAN", "program": "our DFT code", "known_error": "In our tests its isomer shifts missed 26 measured ones by 1.3 mm/s on average, of a range of 14."}, "notes": ["The parameters are for atoms at rest. Velocities are for the γ ray of 21.54 keV. The coupling is eQVzz, for the ground level's tabulated quadrupole moment Q of +903 mb (Stone, IAEA, INDC(NDS)-0833, 2021).", "The isomer shift is against EuF₃, from the density at the nucleus by a straight line that is fitted to the measured shifts of 26 sites. It spreads the shifts of Eu(II) about half as widely again as they are measured. For Eu(III) it has held only in oxides and a fluoride. Beside Cl and Br, r²SCAN left that ion partly divalent, and its shift 4 mm/s too low. We haven't compared this nucleus's calculated couplings with measured ones.", "Spin–orbit coupling is left out, which can move the gradients at and beside Eu and Pt. In our tests it moved some heavy elements' by next to nothing, and Bi's in Bi₂Se₃ by over half.", "The gradients are those of the magnetic state, whose order, uneven filling of the orbitals or slight distortion can give a site a gradient or an asymmetry that the structure's symmetry forbids.", "In a metal, Eu that is really trivalent or of intermediate valence can come out too nearly divalent, with a shift that is several mm/s too low.", "The remaining notes are on the crystal's structure and ground state.", "r²SCAN puts Eu's filled 4f levels too high, which narrows the gap of a compound of divalent Eu or closes it, and its volume can be 5% too small.", "r²SCAN can choose the wrong magnetic order in a metal."], "caution": "The crystal's structure or ground state is in some doubt; see the notes after the results.", "values": {"sites": {"Eu": {"isomer_shift_mm_per_s": -9.2, "quadrupole_coupling_mm_per_s": 5.36, "Vzz_1e21_V_per_m2": 4.27, "asymmetry": 0, "Vzz_axis": "along ⟨111⟩ (along its bonds to Ge and Pt)"}}}, "structure": {"cell": {"a": 6.532}, "sites": [["Eu", "4a", 0.124, 0.124, 0.124], ["Pt", "4a", 0.8273, 0.8273, 0.8273], ["Ge", "4a", 0.4227, 0.4227, 0.4227]], "relaxed_in": "r²SCAN", "starting_structure": "a measured one from the Crystallography Open Database"}, "ground_state": {"method": "r²SCAN", "program": "our DFT code", "energy_above_hull_meV_per_atom": 0, "magnetic_order": "ferromagnetic", "kind_of_order_is_decided_in_this_method": false}, "repeats": [{"of": "a Mössbauer calculation", "report": ["Mössbauer parameters of ¹⁵¹Eu, by VASP in r²SCAN, for the crystal at rest. Every atom is held where it was in our DFT code's calculation of the quadrupole splitting.", "Eu: quadrupole coupling eQVzz +5.40 mm/s, from Vzz = +4.30 along ⟨111⟩ (along its bonds to Ge and Pt) and η = 0.", "Vzz is in 10²¹ V/m², and the coupling is for Q = +903 mb, which is the ground level's.", "Spin–orbit coupling is left out, which can move the gradients at and beside Eu and Pt.", "By ABINIT in r²SCAN, with every atom held where it was in our DFT code's calculation, the isomer shift of ¹⁵¹Eu is −9.2 mm/s at Eu. ABINIT freezes the core electrons, so it has a straight-line calibration of its own, which misses 25 measured sites by 1.3 mm/s on average.", "ABINIT's shift is for our DFT code's structure, and comes from a line of its own, fitted to nearly the same measured crystals. The number of sites follows from the structure, which the repeat holds, so it isn't checked."], "run_times": {"this_calculation": ["ABINIT, r²SCAN electron densities at the nuclei with their ground state (12 atoms, 128 k-points, spin-polarised): 17 min on 16 vCPUs (Intel Xeon)."]}}], "notes_on_the_results": {"notes": ["No hyperfine field is given, since in our tests at Eu and Gd its contact part was 3 to 8 times the whole measured field.", "The remaining notes are on the crystal's structure and ground state.", "The magnetic order is undecided, since the lowest states are too close to rank with confidence.", "Spin–orbit coupling takes the ground state's density of states at the Fermi level from 0.46 to 1.12 per eV per atom. So large a change may come from a sharp peak, and is then unreliable."]}}